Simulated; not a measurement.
{"formula": "Mn3FeIr12", "space_group": "P4/mmm", "property": "electric field gradients and quadrupole couplings", "method": {"name": "r²SCAN", "program": "dft", "known_error": "These runs use the DFT code's usual PAW data, as the ground state did."}, "notes": ["The gradients are for atoms at rest. Vzz is the tensor's principal value of largest size. A coupling is the size of eQVzz/h, for the isotope's tabulated quadrupole moment Q (Stone, IAEA, INDC(NDS)-0833, 2021). A site's number counts its element's sites in the structure's order.", "Spin–orbit coupling is left out, which can move the gradients at and beside Ir. In our tests it moved some heavy elements' by next to nothing, and Bi's in Bi₂Se₃ by over half.", "The gradients are those of the magnetic state, whose order, uneven filling of the orbitals or slight distortion can give a site a gradient or an asymmetry that the structure's symmetry forbids. Where it makes a site's atoms differ, the largest is given. An NQR line leaves out the hyperfine field of that order, which would split it.", "The remaining notes are on the crystal's structure and ground state.", "r²SCAN puts the magnetic metals Cr, Fe and Co too low in energy beside many of their compounds, so one that has been made can seem unstable, most of all where that element is among its competing phases.", "r²SCAN can give a metal moments that are too large, or that the real one lacks, and can choose the wrong order."], "caution": "Some of these results are doubtful; see the notes after them.", "structure": {"cell": {"a": 3.813, "c": 15.296}, "sites": [["Mn", "1a", 0, 0, 0], ["Mn", "2g", 0, 0, 0.2511], ["Fe", "1b", 0, 0, 0.5], ["Ir", "1c", 0.5, 0.5, 0], ["Ir", "1d", 0.5, 0.5, 0.5], ["Ir", "2h", 0.5, 0.5, 0.2504], ["Ir", "4i", 0, 0.5, 0.1254], ["Ir", "4i", 0, 0.5, 0.376]], "relaxed_in": "r²SCAN", "starting_structure": "a calculated one from the Alexandria database"}, "values": {"sites": {"Mn1": {"Vzz_1e21_V_per_m2": -1.58, "asymmetry": 0.0, "isotope": "55Mn", "quadrupole_coupling_size_MHz": 12.6, "highest_NQR_line_MHz": 3.78}, "Mn2": {"Vzz_1e21_V_per_m2": -1.35, "asymmetry": 0.0, "isotope": "55Mn", "quadrupole_coupling_size_MHz": 10.8, "highest_NQR_line_MHz": 3.23}, "Fe": {"Vzz_1e21_V_per_m2": -0.9, "asymmetry": 0.0}, "Ir1": {"Vzz_1e21_V_per_m2": -5.62, "asymmetry": 0.0, "Vzz_axis": "along c", "isotope": "191Ir", "quadrupole_coupling_size_MHz": 111, "highest_NQR_line_MHz": 55.4}, "Ir2": {"Vzz_1e21_V_per_m2": -6.38, "asymmetry": 0.0, "Vzz_axis": "along c", "isotope": "191Ir", "quadrupole_coupling_size_MHz": 126, "highest_NQR_line_MHz": 62.9}, "Ir3": {"Vzz_1e21_V_per_m2": -6.56, "asymmetry": 0.0, "Vzz_axis": "along c", "isotope": "191Ir", "quadrupole_coupling_size_MHz": 129, "highest_NQR_line_MHz": 64.7}, "Ir4": {"Vzz_1e21_V_per_m2": -2.61, "asymmetry": 0.5, "Vzz_axis": "at right angles to c", "isotope": "191Ir", "quadrupole_coupling_size_MHz": 51.6, "highest_NQR_line_MHz": 26.8}, "Ir5": {"Vzz_1e21_V_per_m2": -4.98, "asymmetry": 0.25, "Vzz_axis": "at right angles to c", "isotope": "191Ir", "quadrupole_coupling_size_MHz": 98.2, "highest_NQR_line_MHz": 49.6}}}, "ground_state": {"method": "r²SCAN", "program": "dft", "energy_above_hull_meV_per_atom": 25, "magnetic_order": "ferrimagnetic"}, "notes_on_the_results": {"notes": ["At Ir1, a coarser mesh of k-points changes the gradient by 8%.", "At Ir4, a coarser mesh of k-points changes the gradient by 9%.", "By Löwdin's projections in the DFT code, Ir1's d orbitals hold 7.95 electrons, and dxy + dx²−y² − (dxz + dyz)/2 − dz² is +0.10, with z along the axis of Vzz; Ir2's d orbitals hold 7.96 electrons, and dxy + dx²−y² − (dxz + dyz)/2 − dz² is +0.11, with z along the axis of Vzz; Ir3's d orbitals hold 7.95 electrons, and dxy + dx²−y² − (dxz + dyz)/2 − dz² is +0.10, with z along the axis of Vzz. These counts move charge from anions to cations, so they compare only between sites with like neighbours, and to about 0.03 electron. A positive imbalance makes Vzz more positive, but uneven p orbitals, which aren't counted, often outweigh it.", "The gradient at Ir1, Ir2, Ir3, Ir4 and Ir5 is less sure than the known error says.", "At Mn1, Mn2 and Fe, a coarser mesh of k-points may change the gradient by up to a quarter, or by 0.04 × 10²¹ V/m² where it is small."]}, "run_times": {"this_property": ["r²SCAN single point with electric field gradients (16 atoms, 864 k-points, spin-polarised): 83 s on 16 vCPUs (Intel Xeon).", "r²SCAN single point with electric field gradients on a coarser k-mesh as a check (16 atoms, 392 k-points, spin-polarised): 2.8 min on 4 vCPUs (Intel Xeon).", "r²SCAN single point (16 atoms, 1,176 k-points, spin-polarised): 2.3 min on 16 vCPUs (AMD EPYC).", "Together these used 71 vCPU-minutes."]}}